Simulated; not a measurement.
{"material": "amorphous SiO₂/largely crystalline HfO₂ with an oxide layer of 50% Pa and 50% Ti, at 3.6×10¹⁴ cations/cm²", "family": "thinner and thicker dipole layers between amorphous silica and largely crystalline hafnia", "design": {"dopant": "Pa", "codopant": "Ti", "share": 50, "cations": 4}, "added_cations_1e14_per_cm2": {"Pa": 1.81, "Ti": 1.81}, "method": "Learned potentials made this structure. NEP89 quenched the two films, and PET-MAD relaxed them, and then, with every mass set to 25 u, melted the middle of the stack at 5000 K, held it at 3200 K for 4.5 ps, cooled it to 1400 K in 9 ps and then to 100 K, and relaxed it. r²SCAN at 500 eV (PAW, Γ point, dipole correction) then relaxed it for up to 12 steps, towards 0.12 eV/Å. Atoms tagged 0 stayed where the potentials put them, and those tagged 2 moved as one body. The undoped stacks' and crystalline oxides' values were calculated beforehand in the DFT code, with the same PAW files. A threshold shift is the vacuum step of a blank, which is the same stack with a layer of HfO₂, less this stack's. The blank's layer has as many cations as this one. What HSE06 adds to the blank is taken from a blank with eight. No cell was tested for whether bonds still join the silica to the hafnia.", "check_against_measurements": "At this dose the method failed its check. With La, Al and Y, mean shifts from the blank were 0.165 V off, where predicting no shift gives 0.166, though the three came out in the measured order. From the stack with no layer, which wasn't the check's zero, they were 0.05 V off. The measured values were interpolated or scaled from other doses, and the other elements and quantities are unchecked at this one. No measured shift was compared for Pa. Measured with Ti alone, in other stacks: about +0.25 V for 1 nm of its oxide (Maeng et al., Applied Physics Letters 96, 082905, 2010).", "limits": "There is no silicon channel, gate metal or fixed charge, and the layer was put at the interface by hand. The potentials have no explicit long-range electrostatics. PET-MAD's energies favour large dipoles more than r²SCAN's do, so it probably exaggerates differences between layers. The slab's free faces can set its gap. The melt's height is fixed by an assumed volume for each oxide, which the added thickness mostly repeats.", "note": "This is one small glass. Its step scatters from glass to glass by 0.6 to 1.2 V, depending on the layer, so only the mean of many is a prediction. A state's shares are as the DFT code divides it among the atoms, and another division would give other shares.", "zero_of_the_shifts": "The blank only adds HfO₂ to HfO₂, which should shift nothing, yet its vacuum step lies 0.21 ± 0.05 V from that of the stack with no layer, for an unknown cause. So the zero of these shifts is unsure by about that much, and those from the blank were mostly more negative than the measured ones. This layer's mean shift is negative from the blank and positive from the stack with no layer, so the calculation doesn't show which way it moves a threshold.", "threshold_shift_of_all_cells_V": {"mean": -0.113, "standard_error": 0.058, "cells": 128, "mean_from_the_stack_with_no_layer": 0.1}, "r2SCAN": {"vacuum_step_hafnia_less_silica_eV": -1.345, "slab_gap_eV": 2.918, "highest_filled_state_shares": {"O": 0.95, "Si": 0.02, "Hf": 0.02, "Ti": 0.0, "Pa": 0.0}, "lowest_empty_state_shares": {"O": 0.12, "Si": 0.0, "Hf": 0.01, "Ti": 0.08, "Pa": 0.79}, "threshold_shift_V": -0.538, "largest_force_left_eV_per_angstrom": 0.089, "dopants": {"Pa": {"effective_coordination_number": 4.57, "oxygen_bond_angstrom": 2.137, "share_of_its_oxygens_on_Si": 0.4, "share_of_its_oxygens_on_Hf": 0.5}, "Ti": {"effective_coordination_number": 4.26, "oxygen_bond_angstrom": 1.876, "share_of_its_oxygens_on_Si": 0.4, "share_of_its_oxygens_on_Hf": 0.6}}, "Si_O_Si_bridges": 42, "oxygens_on_one_Si": 12, "O_O_bonds": 0}, "structure_from_the_learned_potentials": {"cell_angstrom": [10.5, 10.5, 28.0], "elements": "O O Si O O O O Si O O O Si O O O Si O Si Si O O O O O O O Si O Si Si O O O Si O O Si O Si O Si O O O O Si O O Si O Si O O O O Si O O Si O O Si Si O O Si Si O Si Si O O O Hf O Hf O Hf Hf Hf Hf Hf O O O O O Hf O O O O O O O Hf O Hf O Hf O Hf O O Hf O Hf O Hf O O O Hf O O O O Hf O O O O O Hf O Hf Hf O O O Hf O Hf O O O O Hf O Hf O O O O Ti O O Ti Pa O O O O O O Pa O", "tags": "0111011001111001111101001101100101010000011001100000110001111011000011011112221212222212111212112221222111221211112221221212112112111111222221211111111111111", "positions_angstrom": [[8.967, 6.445, 8.292], [1.795, 0.162, 14.581], [1.502, 3.347, 12.118], [4.92, 6.865, 9.762], [9.405, 0.626, 8.178], [8.787, 5.743, 12.992], [9.278, 5.249, 10.426], [9.169, 3.607, 6.423], [5.308, 5.463, 5.465], [6.926, 6.81, 14.551], [6.382, 9.97, 10.539], [6.72, 8.63, 11.392], [2.537, 7.566, 10.867], [7.286, 8.563, 8.056], [1.901, 3.538, 7.705], [0.59, 1.134, 14.082], [8.937, 0.841, 10.7], [2.052, 4.323, 9.127], [9.794, 10.406, 9.646], [3.055, 9.692, 9.943], [4.008, 9.13, 7.545], [3.639, 4.696, 9.248], [6.119, 5.39, 7.897], [0.86, 5.498, 8.966], [5.214, 8.137, 11.863], [7.475, 1.521, 12.934], [3.455, 10.267, 8.54], [8.387, 3.348, 11.671], [1.975, 9.144, 10.974], [6.698, 5.622, 6.345], [3.082, 10.198, 5.383], [0.689, 10.077, 10.478], [2.336, 0.606, 7.717], [7.857, 1.872, 11.354], [7.866, 4.524, 5.998], [1.242, 1.833, 12.681], [9.377, 0.523, 6.552], [7.292, 7.122, 5.99], [1.704, 3.716, 6.103], [3.676, 7.601, 5.25], [1.979, 0.696, 6.122], [2.166, 9.326, 12.56], [5.54, 6.942, 16.852], [3.804, 6.419, 7.429], [4.608, 0.813, 9.063], [3.229, 5.481, 13.385], [6.477, 1.985, 10.526], [8.884, 2.026, 6.099], [8.414, 7.812, 8.967], [9.402, 3.874, 8.008], [4.685, 5.792, 8.62], [0.396, 0.261, 5.974], [1.767, 3.434, 10.49], [2.653, 3.974, 13.085], [2.661, 4.949, 5.54], [9.754, 5.168, 8.913], [0.123, 4.007, 5.741], [0.222, 4.255, 12.422], [6.735, 2.525, 14.086], [4.042, 5.832, 12.035], [7.601, 7.648, 10.408], [7.172, 8.71, 6.422], [9.268, 4.669, 11.908], [4.371, 0.788, 11.749], [8.358, 9.813, 6.053], [4.127, 9.036, 5.928], [3.829, 6.07, 5.846], [2.122, 2.226, 5.546], [4.121, 7.162, 11.142], [5.388, 0.756, 10.484], [5.762, 9.239, 5.756], [9.582, 8.845, 9.26], [7.061, 4.005, 14.74], [7.3, 3.219, 16.849], [7.185, 6.842, 18.927], [3.797, 9.386, 21.216], [0.296, 5.505, 22.696], [2.044, 1.55, 22.319], [3.732, 8.367, 17.279], [7.293, 4.142, 21.226], [5.567, 5.634, 18.605], [2.046, 6.802, 22.324], [9.035, 5.552, 20.744], [7.297, 7.95, 22.75], [9.033, 0.302, 20.733], [0.295, 7.948, 22.746], [3.904, 6.866, 18.721], [0.295, 4.139, 21.221], [8.122, 8.975, 15.826], [9.167, 3.459, 17.492], [3.84, 1.816, 15.791], [5.548, 8.272, 20.935], [2.318, 4.506, 16.944], [2.044, 5.551, 20.74], [1.732, 7.27, 17.565], [0.386, 8.612, 17.237], [7.292, 2.697, 22.748], [7.294, 9.388, 21.216], [9.042, 3.026, 20.932], [8.825, 5.507, 18.531], [9.044, 8.272, 20.932], [0.294, 9.387, 21.217], [7.289, 0.255, 22.69], [10.358, 5.283, 15.705], [7.165, 8.299, 17.497], [0.405, 9.694, 18.968], [9.041, 1.551, 22.318], [5.543, 3.025, 20.934], [2.087, 0.447, 18.659], [5.546, 5.554, 20.742], [5.663, 10.338, 14.256], [3.74, 9.57, 19.074], [0.485, 3.517, 16.672], [1.591, 2.178, 17.764], [3.796, 0.252, 22.689], [2.046, 3.022, 20.929], [0.295, 2.695, 22.741], [7.783, 10.223, 14.263], [5.542, 0.302, 20.73], [3.795, 7.947, 22.746], [7.738, 5.465, 16.665], [2.045, 8.272, 20.932], [7.203, 9.584, 19.016], [5.546, 6.801, 22.329], [5.456, 9.481, 17.129], [3.677, 2.992, 17.34], [5.543, 1.548, 22.319], [3.372, 8.41, 15.24], [3.824, 4.337, 19.093], [0.287, 0.254, 22.689], [5.557, 0.328, 18.659], [0.307, 4.895, 18.888], [2.219, 5.645, 18.643], [0.384, 2.381, 15.116], [2.156, 9.763, 17.067], [9.7, 0.33, 13.957], [7.292, 5.505, 22.706], [9.044, 6.802, 22.328], [3.792, 2.694, 22.748], [3.795, 4.139, 21.223], [2.042, 0.3, 20.736], [9.298, 7.376, 17.588], [3.795, 5.504, 22.698], [3.876, 1.562, 18.714], [1.938, 8.404, 14.218], [2.092, 6.616, 13.672], [6.46, 1.862, 17.945], [5.905, 5.64, 15.418], [3.952, 0.84, 13.874], [7.617, 9.006, 12.702], [0.307, 8.211, 15.185], [7.331, 1.673, 15.376], [5.226, 2.59, 13.609], [7.216, 4.301, 19.041], [4.318, 5.433, 14.603], [8.996, 6.526, 14.964], [5.399, 4.249, 16.961]]}, "structure_after_r2SCAN": {"cell_angstrom": [10.5, 10.5, 28.0], "elements": "O O Si O O O O Si O O O Si O O O Si O Si Si O O O O O O O Si O Si Si O O O Si O O Si O Si O Si O O O O Si O O Si O Si O O O O Si O O Si O O Si Si O O Si Si O Si Si O O O Hf O Hf O Hf Hf Hf Hf Hf O O O O O Hf O O O O O O O Hf O Hf O Hf O Hf O O Hf O Hf O Hf O O O Hf O O O O Hf O O O O O Hf O Hf Hf O O O Hf O Hf O O O O Hf O Hf O O O O Ti O O Ti Pa O O O O O O Pa O", "tags": "0111011001111001111101001101100101010000011001100000110001111011000011011112221212222212111212112221222111221211112221221212112112111111222221211111111111111", "positions_angstrom": [[8.967, 6.445, 8.292], [1.711, 0.052, 14.52], [1.465, 3.217, 12.04], [4.924, 6.874, 9.748], [9.405, 0.626, 8.178], [8.79, 5.654, 12.98], [9.272, 5.189, 10.422], [9.169, 3.607, 6.423], [5.308, 5.463, 5.465], [6.805, 6.652, 14.474], [6.363, 9.903, 10.543], [6.692, 8.549, 11.378], [2.516, 7.515, 10.801], [7.286, 8.563, 8.056], [1.901, 3.538, 7.705], [0.535, 1.018, 13.968], [8.939, 0.818, 10.693], [2.046, 4.319, 9.118], [9.795, 10.398, 9.631], [3.059, 9.665, 9.931], [4.008, 9.13, 7.545], [3.628, 4.707, 9.256], [6.119, 5.39, 7.897], [0.86, 5.498, 8.966], [5.189, 8.061, 11.876], [7.412, 1.397, 12.885], [3.455, 10.267, 8.54], [8.284, 3.302, 11.676], [1.963, 9.092, 10.922], [6.698, 5.622, 6.345], [3.082, 10.198, 5.383], [0.69, 10.044, 10.456], [2.336, 0.606, 7.717], [7.822, 1.814, 11.331], [7.866, 4.524, 5.998], [1.234, 1.691, 12.581], [9.377, 0.523, 6.552], [7.292, 7.122, 5.99], [1.704, 3.716, 6.103], [3.676, 7.601, 5.25], [1.979, 0.696, 6.122], [2.139, 9.232, 12.519], [5.375, 6.761, 16.768], [3.804, 6.419, 7.429], [4.608, 0.813, 9.063], [3.154, 5.371, 13.284], [6.45, 1.923, 10.502], [8.884, 2.026, 6.099], [8.414, 7.812, 8.967], [9.402, 3.874, 8.008], [4.685, 5.792, 8.62], [0.396, 0.261, 5.974], [1.739, 3.366, 10.428], [2.606, 3.867, 12.989], [2.661, 4.949, 5.54], [9.754, 5.168, 8.913], [0.123, 4.007, 5.741], [0.16, 4.069, 12.38], [6.637, 2.348, 14.04], [4.005, 5.758, 11.971], [7.596, 7.597, 10.392], [7.172, 8.71, 6.422], [9.234, 4.573, 11.885], [4.353, 0.677, 11.745], [8.358, 9.813, 6.053], [4.127, 9.036, 5.928], [3.829, 6.07, 5.846], [2.122, 2.226, 5.546], [4.095, 7.114, 11.115], [5.37, 0.692, 10.486], [5.762, 9.239, 5.756], [9.579, 8.838, 9.257], [6.915, 3.843, 14.668], [7.131, 3.052, 16.784], [7.023, 6.65, 18.82], [3.612, 9.181, 21.1], [0.11, 5.3, 22.58], [1.859, 1.344, 22.204], [3.554, 8.169, 17.188], [7.107, 3.937, 21.11], [5.388, 5.446, 18.506], [1.86, 6.597, 22.208], [8.85, 5.347, 20.628], [7.112, 7.745, 22.635], [8.848, 0.096, 20.617], [0.11, 7.742, 22.631], [3.725, 6.669, 18.615], [0.109, 3.934, 21.106], [8.074, 8.811, 15.79], [9.004, 3.272, 17.394], [3.749, 1.539, 15.759], [5.362, 8.066, 20.819], [2.176, 4.293, 16.838], [1.859, 5.346, 20.625], [1.554, 7.076, 17.467], [0.212, 8.436, 17.147], [7.107, 2.492, 22.633], [7.109, 9.183, 21.1], [8.856, 2.82, 20.816], [8.671, 5.308, 18.425], [8.859, 8.067, 20.816], [0.108, 9.182, 21.102], [7.104, 0.05, 22.574], [10.191, 5.103, 15.654], [6.99, 8.107, 17.411], [0.225, 9.487, 18.874], [8.855, 1.346, 22.202], [5.358, 2.82, 20.819], [1.903, 0.253, 18.553], [5.361, 5.349, 20.627], [5.67, 10.17, 14.243], [3.555, 9.366, 18.954], [0.328, 3.342, 16.577], [1.419, 1.969, 17.639], [3.611, 0.047, 22.573], [1.861, 2.817, 20.814], [0.11, 2.49, 22.626], [7.752, 10.088, 14.232], [5.357, 0.097, 20.615], [3.61, 7.741, 22.631], [7.592, 5.309, 16.547], [1.86, 8.067, 20.816], [7.014, 9.4, 18.908], [5.361, 6.596, 22.213], [5.279, 9.276, 17.031], [3.537, 2.773, 17.246], [5.357, 1.343, 22.203], [3.265, 8.313, 15.12], [3.655, 4.138, 18.986], [0.101, 0.049, 22.573], [5.358, 0.13, 18.546], [0.146, 4.68, 18.776], [2.048, 5.442, 18.525], [0.284, 2.277, 14.971], [1.964, 9.561, 16.968], [9.657, 0.201, 13.841], [7.106, 5.3, 22.59], [8.858, 6.597, 22.212], [3.606, 2.489, 22.633], [3.61, 3.933, 21.107], [1.857, 0.094, 20.62], [9.161, 7.147, 17.489], [3.609, 5.299, 22.582], [3.675, 1.36, 18.647], [1.813, 8.254, 14.126], [2.003, 6.496, 13.55], [6.191, 1.688, 17.797], [5.781, 5.479, 15.331], [3.903, 0.549, 13.86], [7.605, 8.881, 12.684], [0.183, 8.021, 15.089], [7.293, 1.52, 15.32], [5.102, 2.34, 13.66], [7.038, 4.103, 18.908], [4.178, 5.3, 14.542], [8.872, 6.41, 14.942], [5.234, 4.082, 16.856]]}, "run_times": ["melt and quench of 2 cells with the learned potential PET-MAD, 64 runs (157 atoms): 2,881 to 5,072 s each on 4 vCPUs (AMD EPYC, Intel Xeon).", "r²SCAN relaxation, 128 runs (157 atoms): 194 to 1,286 s each on 16 vCPUs (AMD EPYC, Intel Xeon).", "HSE06 single point, 4 runs (157 atoms): 409 to 692 s each on 16 vCPUs (AMD EPYC)."]}